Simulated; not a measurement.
{"formula": "Ba3NiAu", "space_group": "C2/m", "property": "surface energy and work function", "of": {"face": "(0 0 1)", "termination": "Au, with Ba at 0.23 Å beneath it as cut"}, "method": {"name": "r²SCAN+rVV10 on a slab", "program": "dft", "known_error": "In our r²SCAN tests on four faces of Fe and Ni, work functions were 0.25 to 1.0 eV too low, and Fe's mean surface energy matched measurement; other magnets' are untested."}, "notes": ["The slab was started in the crystal's magnetic order, and no other was tried at the face.", "The surface stress is rough: in our test on one face of a metal, it went from 0.8 to 1.9 N/m with the mesh and the thickness.", "Layers, chains or molecules can stay where the learned potential left them, with forces under the limit, so the outer atoms' moves are unsure.", "The slab is bare and stoichiometric. A learned potential (PET-OMat) chose its cut and starting positions, from which r²SCAN+rVV10 relaxed it. A reconstruction may have been missed, and no other thickness was tried.", "The values leave out spin–orbit coupling."], "caution": "The crystal's structure or ground state is in some doubt; see the notes after the results.", "structure": {"cell": {"a": 18.977, "b": 4.259, "c": 9.954, "beta": 102.11}, "sites": [["Ba", "4i", 0.0594, 0, 0.3579], ["Ba", "4i", 0.2197, 0, 0.7109], ["Ba", "4i", 0.3949, 0, 0.043], ["Ni", "4i", 0.2373, 0, 0.0253], ["Au", "4i", 0.4256, 0, 0.3821]], "relaxed_in": "r²SCAN+rVV10", "starting_structure": "a calculated one from the Alexandria database", "slab": {"atoms": 20, "thickness_A": 19.5, "surface_cell": {"a": 4.26, "b": 9.72, "gamma": 102.6}}}, "values": {"surface_energy_J_per_m2": 0.51, "work_function_eV": 2.59, "tensile_surface_stress_averaged_over_directions_N_per_m": -0.1, "outer_atoms_move_out_from_slab_middle_A": {"Au": -0.29}}, "ground_state": {"method": "r²SCAN+rVV10", "program": "dft", "energy_above_hull_meV_per_atom": 45, "magnetic_order": "antiferromagnetic"}, "notes_on_the_results": {"notes": ["The cut breaks 9.9 Ba–Au (3.32 Å), 7.4 Ba–Ba (3.97 to 4.14 Å) and 2.5 Au–Au (3.27 Å) bonds per nm², for the two new faces together.", "The remaining notes are on the crystal's structure and ground state.", "DFT often gives a metal weak moments that the real one lacks, so this one's may not be real."]}, "run_times": {"this_property": ["The learned potential PET-OMat, first guess at the structure, which DFT may not use (20 atoms): 9 s on 4 vCPUs (AMD EPYC).", "The learned potential PET-OMat, screening and relaxations of candidate slabs, 4 runs: from 42 s (at most 96 atoms, 1 face) to 5.8 min (at most 96 atoms, 13 faces) on 16 vCPUs (AMD EPYC), summing to 8.6 min.", "r²SCAN+rVV10 relaxation in a fixed cell, 3 runs (spin-polarised, cell with vacuum): from 5.8 min (40 atoms, 18 k-points, 5 steps) to 17 min (40 atoms, 18 k-points, 6 steps) on 16 vCPUs (Intel Xeon), summing to 35 min.", "r²SCAN+rVV10 single point, 6 runs (spin-polarised): from 4.0 min to 13 min (both of those: 40 atoms, 39 k-points, cell with vacuum) on 16 vCPUs (Intel Xeon), summing to 51 min.", "Together these used 25 vCPU-hours.", "These runs were for 3 cuts of its faces together."]}}